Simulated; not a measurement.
{"formula": "YScAu4Al2", "space_group": "R-3m", "property": "relaxed structure and formation energy", "method": {"name": "r²SCAN", "program": "our DFT code", "known_error": "On alloys and other crystals with few anions or none in our tests, it missed measured formation enthalpies by 0.05 eV per atom and volumes by 1.5% on average. Its competing phases and elements may have used any of our builds. Put on one zero, their energies agreed within 0.13 meV per atom in nine of ten, but about one magnetic run in fifty ended in another state."}, "notes": ["A learned potential took the relaxation's first steps, and DFT finished it. No distortion of lower symmetry was looked for, except any that an order of spins or orbitals brings, so the crystal may be unstable against one.", "The values with spin–orbit coupling rest on a further run, with no atom moved. All the others leave it out. In our tests on six compounds, our DFT code and VASP differed by 0.01 eV per atom on average in the coupling's effect on the formation energy.", "The hull is built from a list of measured and predicted phases of these elements, in the same method. Most of those were relaxed by a learned potential and then loosely by DFT, which in a few left the potential's cell as it was.", "In our tests the cohesive energies of 22 transition metals missed by 0.4 eV per atom on average, and a compound carries its elements' errors in proportion.", "The states at the Fermi level are averaged over about 0.1 eV.", "A label such as Au1 counts that element's sites, in the structure's order.", "Our list of phases has no other structure of this formula, so none was compared."], "values": {"formation_energy_eV_per_atom": -0.748, "energy_above_hull_meV_per_atom": 71, "cohesive_energy_eV_per_atom": 4.38, "band_gap_eV": 0.0, "states_at_fermi_level_per_eV_per_atom": 0.37, "unenhanced_sommerfeld_coefficient_mJ_per_K2_per_mol_of_atoms": 0.88, "density_g_per_cm3": 10.78, "volume_Å3_per_atom": 18.78, "magnetic_order": "none", "formation_energy_with_spin_orbit_eV_per_atom": -0.771, "band_gap_with_spin_orbit_eV": 0.0, "states_at_fermi_level_with_spin_orbit_per_eV_per_atom": 0.38, "dimensions_of_bonding": 3, "is_polar": false, "nearest_neighbours_Å": {"Sc–Au": 2.74, "Au–Al": 2.76, "Y–Au": 2.99}, "neighbours": {"Y": "8 Au (6 at 2.99 and 2 at 3.08 Å) and 6 Al at 3.46 Å", "Sc": "8 Au (2 at 2.74 and 6 at 2.85 Å) and 6 Al at 3.26 Å", "Au1": "4 Al (3 at 2.76 and 1 at 3.00 Å), 3 Sc at 2.85 Å, 1 Y at 3.08 Å and 3 Au at 3.12 Å", "Au2": "1 Sc at 2.74 Å, 3 Al at 2.76 Å, 3 Y at 2.99 Å and 3 Au at 3.12 Å", "Al": "7 Au (6 at 2.76 and 1 at 3.00 Å), 3 Sc at 3.26 Å and 3 Y at 3.46 Å"}, "lowest_mixture_of_other_formulas": [{"formula": "YAu2Al2", "space_group": "P4/nmm", "share_of_atoms": 0.625, "formation_energy_eV_per_atom": -0.786, "structure_is_by_analogy": true}, {"formula": "ScAu2", "space_group": "I4/mmm", "share_of_atoms": 0.375, "formation_energy_eV_per_atom": -0.874, "structure_is_from": "the Materials Project"}], "energy_above_that_mixture_meV_per_atom": 71}, "structure": {"cell": {"a": 4.565, "c": 24.975}, "sites": [["Y", "3a", 0, 0, 0], ["Sc", "3b", 0, 0, 0.5], ["Au", "6c", 0, 0, 0.1233], ["Au", "6c", 0, 0, 0.3901], ["Al", "6c", 0, 0, 0.2434]], "relaxed_in": "r²SCAN", "before_relaxation": {"source": "a calculated one from the Alexandria database", "space_group": "R-3m", "cell": {"a": 4.626, "c": 24.758}, "sites": [["Y", "3a", 0, 0, 0], ["Sc", "3b", 0, 0, 0.5], ["Au", "6c", 0, 0, 0.1258], ["Au", "6c", 0, 0, 0.3881], ["Al", "6c", 0, 0, 0.2445]]}}, "notes_on_the_results": {"notes": ["The formation energy is relative to hcp Y (ferromagnetic in r²SCAN, unlike the real metal; the moments lower that metal by about 40 meV per Y atom), hcp Sc (ferromagnetic in r²SCAN, unlike the real metal; the moments lower that metal by about 40 meV per Sc atom), fcc Au and fcc Al.", "No lower state came from starting with parallel spins."]}, "run_times": {"relaxation_and_ground_state": ["The learned potential PET-MAD, first guess at the structure, which DFT may not use (8 atoms): 7 s on 4 vCPUs (AMD EPYC).", "Our DFT code, r²SCAN single point, 5 runs (8 atoms): from 6 s (256 k-points, light settings) to 18 s (722 k-points) on 4 vCPUs (Intel Xeon), summing to 56 s.", "Our DFT code, r²SCAN relaxation (8 atoms, 256 k-points, 6 steps): 22 s on 4 vCPUs (Intel Xeon).", "Our DFT code, r²SCAN single point with band energies (8 atoms, 338 k-points, bands at 180 k-points): 12 s on 16 vCPUs (Intel Xeon).", "Our DFT code, r²SCAN single point with density of states (8 atoms, 196 k-points, 1,568-point k-mesh for the density of states): 15 s on 4 vCPUs (Intel Xeon).", "Our DFT code, r²SCAN+SOC single point with density of states (8 atoms, 196 k-points, 1,568-point k-mesh for the density of states): 21 s on 16 vCPUs (Intel Xeon).", "Together these used 15 vCPU-minutes."]}}